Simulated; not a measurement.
{"formula": "YbCoGe2", "space_group": "Cmcm", "property": "phonon spectrum", "method": {"name": "harmonic phonons by finite displacements in r²SCAN", "program": "The DFT code for the forces and phonopy 4.13 for the interpolation, with our own scripts for the force constants and sums", "known_error": "In our tests on crystals that r²SCAN makes metals without moments, the entropy at 298 K was typically 2% from the measured one and at worst 13% too low (13 crystals), the highest optical frequency at Γ, without any longitudinal shift, typically 4% and at worst 14% (14), and the zone's boundary wasn't tested."}, "notes": ["The force constants are from frozen waves at 12 distinct wavevectors, on a superlattice that is at least 11 Å across. The softest waves were calculated again with more k-points.", "The electrons are smeared by 0.15 eV, which weakens any anomaly that comes from the Fermi surface.", "The sums over the modes are given whether or not the crystal survives to each temperature, and leave out anharmonicity, thermal expansion and the electrons' part.", "The k-points can move a metal's low modes far: in our tests a denser mesh raised one by half in one metal, and made a large imaginary one real in another.", "An instability that the Fermi surface causes between the calculated wavevectors could be missed, as could a weak one to a uniform strain.", "The Debye temperature is that of a Debye spectrum with the same mean frequency, and can lie far from the usual one, which rests on the sound waves.", "The dispersion's lines are in the reciprocal axes of the conventional cell, and run from Γ up to the wave that doubles the primitive cell. A point with * is interpolated, which is least sure for the lowest branches, and can make a real mode imaginary.", "Wavevectors q are in the reciprocal axes of the conventional cell. After ≡ comes the shortest equivalent one.", "The values leave out spin–orbit coupling.", "The remaining notes are on the crystal's structure and ground state.", "r²SCAN binds trivalent Yb too weakly, by about 0.6 eV for each Yb atom beyond its usual error, and divalent YbCl₂ by 0.4, in our tests against measurement. It also puts Yb's filled 4f levels too high, which narrows the gap of a compound of divalent Yb or closes it. r²SCAN puts the magnetic metals Cr, Fe and Co too low in energy beside many of their compounds, so one that has been made can seem unstable, most of all where that element is among its competing phases."], "caution": "The crystal's structure or ground state is in some doubt; see the notes after the results.", "structure": {"cell": {"a": 4.166, "b": 16.548, "c": 4.063}, "sites": [["Yb", "4c", 0, 0.1087, 0.25], ["Co", "4c", 0, 0.319, 0.25], ["Ge", "4c", 0, 0.4548, 0.25], ["Ge", "4c", 0, 0.7505, 0.25]], "relaxed_in": "r²SCAN", "starting_structure": "a calculated one from the Materials Project"}, "values": {"has_imaginary_modes": false, "highest_frequency_cm-1": 314, "optical_frequencies_at_gamma_cm-1": [40, 68, 78, 84, 85, 86, 102, 109, 111, 122, 131, 161, 174, 197, 216, 227, 252, 268, 289, 299, 314], "frequencies_at_zone_boundary_cm-1": {"q = (1, 0, 0) ≡ (0, 1, 0)": [23, 44, 47, 48, 71, 72, 78, 82, 84, 97, 116, 120, 127, 128, 131, 163, 213, 214, 227, 250, 268, 289, 303, 311], "q = (0, 0, 1/2)": [53, 53, 76, 76, 82, 82, 92, 92, 94, 94, 106, 106, 139, 139, 177, 177, 219, 219, 241, 241, 251, 251, 306, 306], "q = (1, 0, 1/2) ≡ (0, 1, 1/2)": [57, 57, 77, 77, 79, 79, 89, 89, 89, 89, 106, 106, 150, 150, 174, 174, 216, 216, 241, 241, 251, 251, 307, 307], "q = (1/2, 1/2, 0)": [63, 67, 67, 74, 78, 86, 88, 91, 92, 95, 111, 120, 124, 155, 162, 194, 212, 220, 221, 224, 274, 274, 300, 313], "q = (1/2, 1/2, 1/2)": [68, 68, 74, 74, 80, 80, 102, 102, 111, 111, 118, 118, 168, 168, 175, 175, 208, 208, 222, 222, 236, 236, 308, 308]}, "dispersion_cm-1": {"(ζ, 0, 0)": {"ζ = 0": [0, 0, 0, 40, 68, 78, 84, 85, 86, 102, 109, 111, 122, 131, 161, 174, 197, 216, 227, 252, 268, 289, 299, 314], "ζ = 1/4*": [33, 38, 62, 67, 77, 83, 93, 94, 100, 101, 105, 116, 116, 126, 164, 184, 201, 214, 227, 249, 258, 286, 301, 313], "ζ = 1/2": [62, 67, 68, 75, 76, 84, 89, 92, 93, 94, 111, 120, 125, 153, 164, 194, 212, 220, 221, 224, 274, 274, 300, 313], "ζ = 3/4*": [54, 56, 57, 60, 65, 77, 82, 93, 98, 108, 120, 122, 125, 134, 144, 165, 213, 214, 226, 253, 257, 286, 301, 313], "ζ = 1": [23, 44, 47, 48, 71, 72, 78, 82, 84, 97, 116, 120, 127, 128, 131, 163, 213, 214, 227, 250, 268, 289, 303, 311]}, "(0, ζ, 0)": {"ζ = 0": [0, 0, 0, 40, 68, 78, 84, 85, 86, 102, 109, 111, 122, 131, 161, 174, 197, 216, 227, 252, 268, 289, 299, 314], "ζ = 1/4*": [7, 12, 22, 42, 69, 74, 84, 86, 88, 101, 109, 112, 123, 131, 161, 167, 201, 216, 227, 252, 268, 289, 300, 314], "ζ = 1/2": [14, 23, 43, 46, 66, 71, 82, 85, 91, 96, 111, 114, 125, 131, 153, 162, 207, 215, 227, 251, 268, 289, 301, 313], "ζ = 3/4*": [21, 35, 47, 57, 61, 72, 82, 82, 87, 96, 115, 115, 126, 131, 138, 163, 211, 215, 227, 250, 268, 289, 302, 311], "ζ = 1": [23, 44, 47, 48, 71, 72, 78, 82, 84, 97, 116, 120, 127, 128, 131, 163, 213, 214, 227, 250, 268, 289, 303, 311]}, "(0, 0, ζ)": {"ζ = 0": [0, 0, 0, 40, 68, 78, 84, 85, 86, 102, 109, 111, 122, 131, 161, 174, 197, 216, 227, 252, 268, 289, 299, 314], "ζ = 1/8*": [16, 25, 40, 48, 65, 78, 78, 84, 96, 96, 110, 112, 122, 130, 162, 181, 195, 212, 227, 250, 267, 283, 303, 313], "ζ = 1/4*": [30, 47, 57, 67, 72, 77, 77, 85, 95, 103, 106, 117, 126, 126, 165, 194, 195, 206, 231, 245, 265, 270, 306, 309], "ζ = 3/8*": [43, 57, 65, 78, 79, 82, 83, 90, 93, 102, 103, 117, 128, 136, 167, 190, 206, 215, 240, 242, 254, 260, 306, 307], "ζ = 1/2": [53, 53, 76, 76, 82, 82, 92, 92, 94, 94, 106, 106, 139, 139, 177, 177, 219, 219, 241, 241, 251, 251, 306, 306]}}, "density_of_states": {"bin_width_cm-1": 20, "percent_of_modes": [0, 1, 5, 15, 15, 12, 7, 4, 6, 3, 9, 6, 6, 3, 1, 8]}, "mean_frequency_cm-1": 152, "mean_frequency_by_element_cm-1": {"Yb": 83, "Co": 203, "Ge": 161}, "debye_temperature_of_the_mean_frequency_K": 292, "widest_gap_cm-1": 10, "branch_groups": [{"branches": 22, "range_cm-1": [0, 289], "kinetic_energy_percent": {"Ge": 51, "Yb": 27, "Co": 22}}, {"branches": 2, "range_cm-1": [299, 314], "kinetic_energy_percent": {"Co": 63, "Ge": 37}}], "zero_point_energy_meV_per_atom": 28.3, "vibrational_free_energy_meV_per_atom": {"50 K": 28, "100 K": 23, "200 K": 0, "298 K": -33, "600 K": -178, "1000 K": -430}, "vibrational_entropy_J_per_K_mol_atoms": {"50 K": 5.0, "100 K": 14.1, "200 K": 27.9, "298 K": 37.0, "600 K": 53.9, "1000 K": 66.6}, "isochoric_heat_capacity_J_per_K_mol_atoms": {"50 K": 9.2, "100 K": 16.9, "200 K": 22.2, "298 K": 23.6, "600 K": 24.6, "1000 K": 24.8}, "isochoric_specific_heat_at_298_K_J_per_g_K": 0.25, "mean_on_site_force_constant_N_per_m": {"Yb": 77, "Co": 168, "Ge": 133}, "rms_displacement_along_one_axis_at_298_K_Å": {"Yb": 0.092, "Co": 0.094, "Ge": 0.096}, "rms_displacement_along_one_axis_at_0_K_Å": {"Yb": 0.036, "Co": 0.044, "Ge": 0.043}, "rms_displacement_by_axis_at_298_K_Å": {"Yb": {"a": 0.093, "b": 0.092, "c": 0.092}, "Co": {"a": 0.1, "b": 0.086, "c": 0.094}, "Ge": {"a": 0.11, "b": 0.088, "c": 0.087}}}, "ground_state": {"method": "r²SCAN", "program": "dft", "energy_above_hull_meV_per_atom": 13, "magnetic_order": "none"}, "notes_on_the_results": {"notes": ["The zone's boundary is listed only where a wave doubles the cell. The softest mode there has 45% of its kinetic energy on Ge, 43% on Yb and 12% on Co, and moves the atoms mostly along a. Ge moves furthest.", "The remaining notes are on the crystal's structure and ground state.", "Learned potentials relaxed some other structures of this formula and put them higher, and DFT didn't calculate them, so one may still be lower.", "Spin–orbit coupling takes the ground state's density of states at the Fermi level from 0.86 to 1.45 per eV per atom. So large a change may come from a sharp peak, and is then unreliable."]}, "run_times": {"this_property": ["r²SCAN single point (8 atoms, 768 k-points): 57 s on 4 vCPUs (Intel Xeon).", "r²SCAN single point, 78 runs: from 30 s (8 atoms, 1,568 k-points) to 9.9 min (32 atoms, 192 k-points) on 16 vCPUs, summing to 3.9 h.", "phonopy, phonon spectrum and thermal properties from given force constants (8 atoms): 1 s on 4 vCPUs (Intel Xeon).", "phonopy, phonon density of states from given force constants (8 atoms): 1 s on 4 vCPUs (Intel Xeon).", "phonopy, phonon dispersion from given force constants (8 atoms): 1 s on 4 vCPUs (Intel Xeon).", "Together these used 63 vCPU-hours."]}}